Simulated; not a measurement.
{"formula": "PbFePtO6", "space_group": "P-3", "property": "effective masses", "method": {"name": "r²SCAN without spin–orbit coupling or phonons, as the bare bands' conductivity masses, averaged over each edge's carriers at 300 K", "program": "The DFT code and BoltzTraP2 26.3.1", "known_error": "We have no test on magnets or on bands as narrow as its holes', whose masses depend strongly on the functional, and whose real carriers often hop as small polarons."}, "notes": ["A carrier's mass is the harmonic mean over directions.", "The distance to the next band is the least at one k-point, among the states within 0.1 eV of the edge.", "The moments are held in their order, which a real crystal may have lost at 300 K. Another order, even of nearly the same energy, can halve or double a heavy mass.", "Coordinates of k are in the reciprocal axes of the conventional cell.", "The remaining notes are on the crystal's structure and ground state.", "The ground state's two gaps alone don't show whether spin–orbit coupling has inverted the bands.", "With spin–orbit coupling a gap in r²SCAN is usually too narrow, unless the bands are inverted, so it needn't be nearer the real one than the gap without.", "r²SCAN can choose the wrong magnetic order, or give one to a crystal that really has none."], "caution": "Some of these results are doubtful; see the notes after them.", "structure": {"cell": {"a": 5.085, "c": 9.741}, "sites": [["Pb", "1a", 0, 0, 0], ["Pb", "1b", 0, 0, 0.5], ["Fe", "2d", "1/3", "2/3", 0.2426], ["Pt", "2d", "1/3", "2/3", 0.7641], ["O", "6g", 0.0189, 0.3676, 0.1306], ["O", "6g", 0.0189, 0.6298, 0.3445]], "relaxed_in": "r²SCAN", "starting_structure": "a calculated one from the Alexandria database"}, "values": {"electron_mass_mₑ": 0.67, "electron_masses_by_direction_mₑ": {"in the ab plane": 0.8, "along c": 0.51}, "electron_density_of_states_mass_mₑ": 0.97, "effective_density_of_conduction_states_at_300_K_per_cm3": 2.4e+19, "conduction_bottom_at": "near k = (0.67, −0.33, 0.19)", "distance_to_the_next_conduction_band_of_its_spin_eV": 0.62, "hole_mass_mₑ": 5.3, "hole_masses_by_direction_mₑ": {"in the ab plane": 4.3, "along c": 9.4}, "hole_density_of_states_mass_mₑ": 14, "effective_density_of_valence_states_at_300_K_per_cm3": 1.3e+21, "valence_top_at": "M", "distance_to_the_next_valence_band_of_its_spin_eV": 0.03}, "ground_state": {"method": "r²SCAN", "program": "dft", "energy_above_hull_meV_per_atom": 51, "magnetic_order": "antiferromagnetic"}, "notes_on_the_results": {"notes": ["Spin–orbit coupling, which is left out, takes much of r²SCAN's gap, so the real masses may be far from these, and even several times lighter.", "HSE06 puts the valence top at A, so the holes' masses may differ from these.", "The gap of these bands, 0.26 eV, is well under HSE06's, 0.96, but HSE06 can overstate the gaps of such compounds, so either may be the nearer.", "The real crystal may be a metal, without these band edges.", "The remaining notes are on the crystal's structure and ground state.", "The crystal's relaxation began in space group P-31c with 18 atoms in the primitive cell, and didn't keep that symmetry.", "Against the structure on which the magnetic orders were first compared, the lowest one's relaxation strains the crystal by up to 2.5% and shifts atoms by up to 0.15 Å.", "Without a U, the gap in r²SCAN of a compound with moments on an open d shell can be several times too narrow."]}, "run_times": {"this_property": ["r²SCAN single point with band energies, 6 runs (18 atoms, 243 k-points, spin-polarised): from 23 s (bands at 5 k-points) to 97 s (bands at 320 k-points) on 16 vCPUs (Intel Xeon), summing to 6.9 min.", "BoltzTraP2, band interpolation and Boltzmann transport (18 atoms, 12 bands, 574 irreducible k-points): 42 s on 4 vCPUs (AMD EPYC).", "Together these used 1.9 vCPU-hours."]}}